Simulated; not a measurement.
{"formula": "K3AuBi2", "space_group": "C2/c", "property": "Mössbauer parameters", "of": {"nucleus": "197Au"}, "method": {"name": "r²SCAN+rVV10", "program": "dft", "known_error": "Those of linear gold(I) were 11 to 38% too small, and those of square-planar gold(III) up to 1.9 mm/s off, most of all where the measured one is near zero."}, "notes": ["Spin–orbit coupling is left out, which can move the gradients at and beside Au and Bi. In our tests it moved some heavy elements' by next to nothing, and Bi's in Bi₂Se₃ by over half.", "The line was fitted to shifts from −1.47 to +2.45 mm/s, so one outside that range may be further off."], "caution": "The crystal's structure or ground state is in some doubt; see the notes after the results.", "structure": {"cell": {"a": 11.623, "b": 6.956, "c": 11.759, "beta": 116.36}, "sites": [["K", "4e", 0, 0.2034, 0.25], ["K", "8f", 0.1928, 0.1016, 0.0715], ["Au", "4e", 0, 0.685, 0.25], ["Bi", "8f", 0.1098, 0.3699, 0.5887]], "relaxed_in": "r²SCAN+rVV10", "starting_structure": "a calculated one from the Alexandria database"}, "values": {"sites": {"Au": {"isomer_shift_mm_per_s": null, "quadrupole_splitting_mm_per_s": -5.22, "Vzz_1e21_V_per_m2": -48.8, "asymmetry": 0.23, "Vzz_axis": "towards a neighbouring Bi"}}}, "ground_state": {"method": "r²SCAN+rVV10", "program": "dft", "energy_above_hull_meV_per_atom": 45, "magnetic_order": "none"}, "notes_on_the_results": {"notes": ["The parameters are for atoms at rest. Velocities are for the γ ray of 77.3 keV. The splitting has the sign of eQVzz, for the ground level's tabulated quadrupole moment Q of +547 mb (Stone, IAEA, INDC(NDS)-0833, 2021).", "At Au the isomer shift comes out as +4.78 mm/s.", "By Löwdin's projections in the DFT code, Au's d orbitals hold 9.80 electrons, and dxy + dx²−y² − (dxz + dyz)/2 − dz² is +0.14, with z along the axis of Vzz. These counts move charge from anions to cations, so they compare only between sites with like neighbours, and to about 0.03 electron. A positive imbalance makes Vzz more positive, but uneven p orbitals, which aren't counted, often outweigh it.", "The isomer shift is against a source in Pt, from the density at the nucleus by a straight line that is fitted to the measured shifts of 12 sites. It misses those by nearly a fifth of their range, so the shift isn't given as a value.", "The remaining notes are on the crystal's structure and ground state.", "Spin–orbit coupling narrows the gap in r²SCAN+rVV10 little, if at all. In our tests on such compounds of Pb, Bi or Po, that gap was typically 20 to 30% narrower than HSE06's, which may itself be too wide."]}, "run_times": {"this_property": ["r²SCAN+rVV10 single point with electric field gradients (12 atoms, 96 k-points): 44 s on 4 vCPUs (Intel Xeon).", "r²SCAN+rVV10 single point (12 atoms, 96 k-points): 18 s on 16 vCPUs (Intel Xeon).", "Together these used 7.7 vCPU-minutes."]}}